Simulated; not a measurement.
{"formula": "Rh3Zn4", "space_group": "R-3", "property": "optical response and colour of a metal", "method": {"name": "r²SCAN", "program": "dft", "known_error": "In our tests on 21 metals, its reflectance near 633 nm missed the measured one by 4 percentage points in the median, but by 19 to 28 in copper, TiN and AuAl₂, and in an earlier test by 38 in VN."}, "notes": ["The spectrum is that of independent particles, without local fields or spin–orbit coupling. The free electrons' damping isn't calculated, but taken as 0.1 eV. The transitions between bands are smeared by 0.1 eV, and their lifetimes, which would smooth peaks and dips, are left out.", "A reflectance is a flat surface's at normal incidence, and the colour is that of its mirror reflection in daylight. They and ε are means over polarisations. The film is free-standing and has that mean ε, and the sunlight is AM1.5G. The sphere is far smaller than the wavelength, and a value for a range is a mean over photon energy.", "The lowest plasmon is taken as the first energy at which ε₁ rises through zero with an ε₂ under 2, or under 5 if that zero is sharp. The strongest peak of energy loss can lie far higher. Over 8 eV ε₁ often grazes zero, so the plasmon can be many eV wide, and another zero could have counted. Its energy hasn't been tested against measurement."], "values": {"unscreened_plasma_energy_of_free_electrons_eV": 4.5, "least_unscreened_plasma_energy_over_polarisations_eV": 4.33, "polarisation_of_plasmon_and_onset": "none, as they are those of the mean ε", "lowest_plasmon_eV": 13.72, "interband_onset_eV": null, "reflectance_percent": {"450 nm": 52, "550 nm": 57, "633 nm": 57, "650 nm": 57}, "permittivity_at_633_nm": {"ε1": -2.7, "ε2": 22}, "interband_ε2": {"0.5 eV": 43, "0.75 eV": 25, "1 eV": 21, "1.25 eV": 21, "1.5 eV": 23, "2 eV": 21, "3 eV": 11, "5 eV": 7.3}, "plasmonic_quality_−ε1/ε2_at_633_nm": 0.12, "colour_CIELAB": {"L*": 80, "a*": 0, "b*": 4, "C*": 4}, "sunlight_absorbed_by_an_opaque_piece_percent": 41, "daylight_through_a_10_nm_film_percent": 24, "width_of_hyperbolic_range_eV": 0.0, "absorption_of_a_small_sphere_in_water_um2_per_um3": {"400 to 700 nm": 18, "700 to 1350 nm": 6.1}, "mean_interband_ε2_from_800_to_2500_nm": 24}, "structure": {"cell": {"a": 11.197, "c": 5.161}, "sites": [["Rh", "18f", 0.0478, 0.2312, 0.1812], ["Zn", "3a", 0, 0, 0], ["Zn", "3b", 0, 0, 0.5], ["Zn", "18f", 0.0502, 0.2472, 0.6759]], "relaxed_in": "r²SCAN", "starting_structure": "a calculated one from the Alexandria database"}, "ground_state": {"method": "r²SCAN", "program": "dft", "energy_above_hull_meV_per_atom": 0, "magnetic_order": "none"}, "notes_on_the_results": {"notes": ["The free electrons' plasma energy is 4.50 eV (4.6 across c and 4.3 along c). The mean ε₁ first rises through zero at 1.34 eV, but with an ε₂ of 23 that is too damped to count as a plasmon. The lowest zero that is sharp, or has little loss, is the plasmon at 13.72 eV.", "Up to 8 eV, the mean ε₂ of the transitions between bands has a local peak of 9.3 at 5.4 eV. It is already over 1 at 0.3 eV, the lowest energy that is looked at, so no onset is given. A clear window, in which it stays under 1 just above the plasmon, is looked for only where the plasmon lies under 5 eV.", "Between 0.5 and 5 eV, a small sphere of it in water absorbs with its most prominent peak at 4.03 eV, where its cross-section for each volume is 55 μm² per μm³ and ε is −0.42 + 6.0i for the polarisation that absorbs most. The sphere's plasmon needs ε₁ near −3.5 and a small ε₂.", "From 3.98 eV to 4.13 eV, ε₁ is negative for one polarisation and positive for another, and that is the widest of several such stretches. But to count as hyperbolic it has to be larger in size than ε₂ in both, and no such range is 0.05 eV wide. Within that stretch it comes nearest at 4.07 eV, where ε is −0.27 + 5.8i across c and 0.29 + 6.2i along c."]}, "run_times": {"this_property": ["r²SCAN single point with independent-particle optics (14 atoms, 320 k-points, 190 bands, k·p interpolation between the k-points): 2.6 min on 4 vCPUs (AMD EPYC)."]}}